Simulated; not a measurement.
{"material": "amorphous SiO₂/largely crystalline HfO₂ with an oxide layer of 75% Al and 25% W", "family": "dipole layers between amorphous silica and largely crystalline hafnia", "design": {"dopant": "W", "codopant": "Al", "share": 75}, "added_cations_1e14_per_cm2": {"Al": 5.44, "W": 1.81}, "method": "Learned potentials made this structure. NEP89 quenched the two films, and PET-MAD relaxed them, and then, with every mass set to 25 u, melted the middle of the stack at 5000 K, held it at 3200 K for 4.5 ps, cooled it to 1400 K in 9 ps and then to 100 K, and relaxed it. r²SCAN at 500 eV (PAW, Γ point, dipole correction) then relaxed it for up to 12 steps, towards 0.12 eV/Å. Atoms tagged 0 stayed where the potentials put them, and those tagged 2 moved as one body. The undoped stacks' and crystalline oxides' values were calculated beforehand in the DFT code, with the same PAW files. A threshold shift is the vacuum step of a blank, which is the same stack with a layer of HfO₂, less this stack's.", "check_against_measurements": "This method missed its check: for six elements, differences between mean shifts were 0.32 V off, where 0.25 was allowed and predicting no change gives 0.44. That supports a large change's direction, and not its size. The other quantities are unchecked. Measured with Al alone, in other stacks: +40 mV for each 10¹⁴/cm² (Suarez-Segovia et al., IEEE Electron Device Letters), and +0.12 V for 0.56 nm of its oxide (Zheng et al., IEEE Transactions on Electron Devices, 2022). No measured shift was compared for W.", "limits": "There is no silicon channel, gate metal or fixed charge, and the layer was put at the interface by hand. The potentials have no explicit long-range electrostatics. PET-MAD's energies favour large dipoles more than r²SCAN's do, so it probably exaggerates differences between layers. The slab's free faces can set its gap. The melt's height is fixed by an assumed volume for each oxide, which the added thickness mostly repeats.", "note": "This is one small glass. Its step scatters from glass to glass by 0.6 to 1.2 V, depending on the layer, so only the mean of many is a prediction. A state's shares are as the DFT code divides it among the atoms, and another division would give other shares.", "zero_of_the_shifts": "The blank only adds HfO₂ to HfO₂, which should shift nothing, yet its vacuum step lies 0.26 ± 0.05 V from that of the stack with no layer, for an unknown cause. So the zero of these shifts is unsure by about that much, and those from the blank were mostly more negative than the measured ones.", "threshold_shift_of_all_cells_V": {"mean": 0.065, "standard_error": 0.077, "cells": 125, "mean_from_the_stack_with_no_layer": 0.329}, "r2SCAN": {"vacuum_step_hafnia_less_silica_eV": -1.919, "slab_gap_eV": 2.512, "highest_filled_state_shares": {"O": 0.93, "Si": 0.01, "Hf": 0.01, "Al": 0.05, "W": 0.0}, "lowest_empty_state_shares": {"O": 0.38, "Si": 0.01, "Hf": 0.03, "Al": 0.01, "W": 0.57}, "threshold_shift_V": 0.359, "largest_force_left_eV_per_angstrom": 0.103, "dopants": {"Al": {"effective_coordination_number": 4.18, "oxygen_bond_angstrom": 1.803, "share_of_its_oxygens_on_Si": 0.27, "share_of_its_oxygens_on_Hf": 0.55}, "W": {"effective_coordination_number": 4.17, "oxygen_bond_angstrom": 1.796, "share_of_its_oxygens_on_Si": 0.11, "share_of_its_oxygens_on_Hf": 0.56}}, "Si_O_Si_bridges": 44, "oxygens_on_one_Si": 8, "O_O_bonds": 0}, "structure_from_the_learned_potentials": {"cell_angstrom": [10.5, 10.5, 29.0], "elements": "O O Si O O O O Si Si O O Si O O O Si O O Si Si Si O O Si O O O Si O O Si Si O O O O O Si Si O O O Si Si O O Si O O Si O O O O O O O O O Si O Si Si O O O O Si Si O O Si O Hf O Hf O Hf Hf O O Hf Hf O O O O Hf O O O O O O O Hf O Hf O Hf O Hf O O Hf O O Hf O O O Hf O Hf O O O O O Hf O O O Hf O O O O Hf Hf O Hf Hf Hf O O O Hf O O O O O Hf O O Al Al Al W O O O O O O O O Al O O O W Al O O Al", "tags": "01110100010100111001001000001100110001001010111011101010000110101111011111221112112122221122211211111212211122222222111112111212122112122221122211111111111111111111111", "positions_angstrom": [[2.293, 9.936, 7.156], [7.721, 0.597, 10.2], [5.185, 7.169, 12.096], [2.556, 5.375, 10.458], [10.026, 10.475, 7.361], [9.484, 5.207, 11.956], [7.614, 9.796, 6.052], [3.198, 8.731, 6.562], [0.568, 2.601, 8.629], [2.297, 1.229, 11.416], [9.346, 1.275, 5.264], [2.454, 8.345, 12.897], [1.461, 1.271, 8.637], [9.196, 4.045, 5.396], [4.325, 2.218, 12.653], [7.066, 6.604, 9.581], [6.082, 6.848, 13.427], [6.15, 9.936, 8.208], [1.002, 10.329, 8.055], [8.126, 4.443, 11.587], [3.392, 6.002, 7.438], [3.493, 7.612, 7.714], [6.976, 4.511, 12.744], [0.441, 7.893, 5.761], [5.853, 1.203, 6.246], [0.282, 7.858, 7.403], [1.754, 5.787, 7.504], [6.083, 5.442, 6.703], [8.353, 7.681, 9.478], [4.961, 0.603, 10.541], [0.398, 6.431, 8.213], [9.341, 2.633, 6.185], [7.525, 5.19, 10.249], [3.778, 2.924, 10.188], [2.081, 8.043, 5.489], [0.166, 2.857, 7.087], [4.703, 9.292, 6.08], [2.95, 4.112, 9.553], [6.062, 10.117, 6.591], [10.09, 9.16, 5.18], [2.329, 4.267, 12.905], [6.029, 2.026, 8.707], [2.78, 5.521, 12.003], [9.2, 10.286, 5.956], [0.314, 9.393, 9.427], [1.431, 3.778, 9.171], [1.122, 0.48, 12.27], [9.614, 5.577, 7.618], [10.123, 0.807, 11.635], [3.864, 1.671, 11.227], [9.741, 2.284, 9.475], [6.267, 6.156, 8.146], [4.351, 5.765, 12.12], [4.55, 5.86, 6.237], [1.625, 9.428, 12.078], [10.116, 6.56, 5.25], [7.469, 5.895, 5.93], [5.995, 3.833, 6.707], [8.076, 2.392, 7.165], [6.225, 0.6, 9.462], [4.038, 8.299, 12.435], [9.087, 5.544, 6.041], [8.981, 1.576, 10.715], [3.85, 4.76, 8.408], [9.823, 8.013, 11.702], [1.846, 6.858, 12.305], [5.989, 7.304, 10.683], [9.891, 8.146, 10.082], [6.465, 2.39, 7.189], [8.288, 2.837, 11.449], [0.303, 6.776, 9.751], [6.112, 5.245, 13.87], [6.518, 4.662, 20.11], [8.374, 0.921, 19.712], [4.763, 0.586, 21.81], [8.255, 1.848, 23.389], [10.078, 9.959, 20.126], [4.651, 5.922, 19.673], [2.993, 4.543, 16.846], [6.501, 2.999, 23.818], [2.513, 6.184, 16.081], [10.119, 8.703, 18.469], [10.001, 4.434, 22.287], [1.465, 4.449, 18.12], [4.762, 5.836, 21.805], [10.008, 0.558, 23.764], [1.252, 0.592, 21.806], [4.757, 7.096, 23.387], [0.859, 1.584, 17.556], [10.146, 3.191, 13.844], [10.01, 8.249, 23.816], [8.258, 8.564, 22.003], [4.76, 8.563, 21.998], [4.42, 1.838, 15.208], [9.605, 3.813, 16.414], [4.756, 1.848, 23.389], [6.6, 9.944, 20.108], [6.65, 8.93, 18.283], [8.407, 10.037, 18.234], [10.229, 3.244, 18.172], [3.152, 1.777, 19.299], [1.252, 1.849, 23.388], [0.087, 9.103, 16.308], [1.252, 3.316, 21.997], [1.254, 7.099, 23.383], [3.047, 9.933, 20.293], [6.44, 7.61, 16.563], [0.865, 7.246, 15.722], [6.512, 0.558, 23.761], [4.755, 3.31, 21.995], [3.004, 5.806, 23.749], [10.008, 9.686, 22.29], [8.251, 5.842, 21.806], [3.003, 4.429, 22.284], [8.252, 3.315, 21.999], [1.246, 5.839, 21.803], [9.376, 1.098, 15.595], [4.578, 5.078, 17.914], [8.368, 7.546, 18.141], [1.395, 0.806, 19.572], [6.291, 7.251, 19.504], [3.005, 8.246, 23.815], [2.961, 4.864, 20.242], [4.753, 0.732, 19.758], [9.905, 4.738, 19.818], [6.506, 5.807, 23.762], [3.052, 7.218, 19.31], [6.505, 8.248, 23.82], [0.598, 0.456, 15.786], [6.511, 9.682, 22.292], [8.263, 0.591, 21.808], [1.218, 5.958, 19.571], [8.251, 6.188, 19.727], [6.504, 4.433, 22.289], [8.3, 2.574, 18.468], [10.003, 3.0, 23.816], [3.005, 0.557, 23.757], [8.257, 7.096, 23.391], [3.004, 2.998, 23.814], [1.56, 9.604, 18.358], [10.027, 7.262, 20.01], [1.257, 8.566, 21.993], [10.002, 5.808, 23.759], [3.008, 9.682, 22.29], [7.278, 2.495, 14.97], [10.237, 1.946, 19.866], [9.084, 2.752, 15.103], [0.968, 4.202, 14.134], [3.704, 3.15, 13.981], [7.706, 6.35, 16.538], [2.052, 8.349, 14.449], [7.677, 5.126, 17.957], [1.197, 0.718, 13.883], [5.782, 2.89, 17.385], [4.639, 9.578, 18.359], [9.195, 6.882, 15.784], [2.318, 3.47, 15.205], [6.349, 1.948, 19.771], [3.087, 8.889, 18.879], [0.695, 7.026, 17.814], [0.417, 5.952, 14.137], [7.067, 5.277, 15.23], [6.006, 1.781, 16.003], [10.412, 6.546, 12.464], [6.329, 0.174, 16.658], [4.808, 4.473, 14.43], [6.786, 3.427, 18.803]]}, "structure_after_r2SCAN": {"cell_angstrom": [10.5, 10.5, 29.0], "elements": "O O Si O O O O Si Si O O Si O O O Si O O Si Si Si O O Si O O O Si O O Si Si O O O O O Si Si O O O Si Si O O Si O O Si O O O O O O O O O Si O Si Si O O O O Si Si O O Si O Hf O Hf O Hf Hf O O Hf Hf O O O O Hf O O O O O O O Hf O Hf O Hf O Hf O O Hf O O Hf O O O Hf O Hf O O O O O Hf O O O Hf O O O O Hf Hf O Hf Hf Hf O O O Hf O O O O O Hf O O Al Al Al W O O O O O O O O Al O O O W Al O O Al", "tags": "01110100010100111001001000001100110001001010111011101010000110101111011111221112112122221122211211111212211122222222111112111212122112122221122211111111111111111111111", "positions_angstrom": [[2.293, 9.936, 7.156], [7.751, 0.674, 10.219], [5.315, 7.394, 11.925], [2.546, 5.314, 10.523], [10.026, 10.475, 7.361], [9.543, 5.341, 11.965], [7.614, 9.796, 6.052], [3.198, 8.731, 6.562], [0.568, 2.601, 8.629], [2.393, 1.401, 11.33], [9.346, 1.275, 5.264], [2.621, 8.564, 12.65], [1.461, 1.271, 8.637], [9.196, 4.045, 5.396], [4.437, 2.376, 12.62], [7.16, 6.668, 9.496], [6.177, 7.159, 13.298], [6.15, 9.936, 8.208], [1.002, 10.329, 8.055], [8.204, 4.577, 11.559], [3.392, 6.002, 7.438], [3.493, 7.612, 7.714], [7.044, 4.75, 12.702], [0.441, 7.893, 5.761], [5.853, 1.203, 6.246], [0.282, 7.858, 7.403], [1.754, 5.787, 7.504], [6.083, 5.442, 6.703], [8.452, 7.734, 9.381], [5.028, 0.642, 10.576], [0.398, 6.431, 8.213], [9.341, 2.633, 6.185], [7.618, 5.272, 10.195], [3.923, 2.989, 10.142], [2.081, 8.043, 5.489], [0.166, 2.857, 7.087], [4.703, 9.292, 6.08], [2.972, 4.109, 9.565], [6.062, 10.117, 6.591], [10.09, 9.16, 5.18], [2.666, 4.564, 13.082], [6.029, 2.026, 8.707], [2.949, 5.689, 11.983], [9.2, 10.286, 5.956], [0.375, 9.413, 9.401], [1.468, 3.752, 9.172], [1.22, 0.651, 12.16], [9.614, 5.577, 7.618], [10.184, 0.939, 11.615], [3.977, 1.777, 11.209], [9.724, 2.36, 9.462], [6.267, 6.156, 8.146], [4.514, 5.982, 11.946], [4.55, 5.86, 6.237], [1.681, 9.597, 11.896], [10.116, 6.56, 5.25], [7.469, 5.895, 5.93], [5.995, 3.833, 6.707], [8.076, 2.392, 7.165], [6.26, 0.616, 9.465], [4.182, 8.547, 12.156], [9.087, 5.544, 6.041], [8.995, 1.678, 10.725], [3.85, 4.76, 8.408], [9.901, 8.098, 11.663], [2.022, 7.056, 12.159], [6.142, 7.478, 10.544], [9.955, 8.183, 10.045], [6.465, 2.39, 7.189], [8.33, 2.955, 11.476], [0.351, 6.791, 9.749], [6.324, 5.606, 13.832], [7.178, 5.222, 19.851], [9.032, 1.518, 19.468], [5.427, 1.187, 21.565], [8.919, 2.449, 23.144], [10.762, 10.547, 19.894], [5.286, 6.511, 19.408], [3.679, 4.984, 16.545], [7.165, 3.6, 23.573], [2.893, 6.46, 15.724], [10.741, 9.219, 18.271], [10.666, 5.035, 22.042], [2.153, 4.926, 17.914], [5.427, 6.437, 21.56], [10.672, 1.158, 23.518], [1.916, 1.192, 21.561], [5.421, 7.696, 23.142], [1.432, 2.047, 17.408], [10.671, 3.363, 13.581], [10.675, 8.85, 23.571], [8.923, 9.165, 21.758], [5.424, 9.164, 21.753], [4.972, 2.188, 15.107], [10.526, 4.229, 15.971], [5.42, 2.449, 23.144], [7.237, 10.531, 19.893], [7.288, 9.508, 18.095], [9.065, 10.569, 18.066], [10.918, 3.772, 17.914], [3.791, 2.354, 19.096], [1.917, 2.45, 23.143], [0.573, 9.505, 16.159], [1.916, 3.916, 21.752], [1.919, 7.7, 23.138], [3.681, 10.507, 20.042], [6.908, 8.231, 16.395], [1.261, 7.603, 15.504], [7.176, 1.159, 23.516], [5.419, 3.911, 21.75], [3.669, 6.407, 23.504], [10.672, 10.287, 22.045], [8.915, 6.442, 21.561], [3.668, 5.03, 22.039], [8.917, 3.916, 21.754], [1.911, 6.44, 21.558], [9.848, 1.492, 15.601], [5.188, 5.757, 17.619], [8.971, 8.074, 17.87], [2.025, 1.354, 19.343], [6.945, 7.812, 19.299], [3.67, 8.847, 23.57], [3.638, 5.426, 19.996], [5.4, 1.322, 19.514], [10.549, 5.292, 19.545], [7.17, 6.407, 23.517], [3.669, 7.79, 19.073], [7.17, 8.849, 23.575], [1.087, 0.849, 15.681], [7.175, 10.282, 22.047], [8.927, 1.192, 21.563], [1.883, 6.466, 19.313], [8.902, 6.73, 19.471], [7.168, 5.034, 22.044], [8.957, 3.147, 18.134], [10.667, 3.601, 23.571], [3.67, 1.158, 23.512], [8.921, 7.697, 23.146], [3.668, 3.599, 23.569], [2.189, 10.129, 18.093], [10.651, 7.815, 19.792], [1.922, 9.167, 21.748], [10.666, 6.408, 23.514], [3.673, 10.283, 22.044], [7.829, 2.999, 14.819], [10.875, 2.554, 19.649], [9.625, 3.052, 14.88], [1.252, 4.454, 14.363], [3.974, 3.416, 13.927], [8.127, 6.934, 16.312], [2.39, 8.648, 14.231], [8.32, 5.653, 17.678], [1.452, 0.874, 13.753], [6.311, 3.459, 17.211], [5.276, 10.143, 18.159], [9.54, 7.463, 15.439], [2.735, 3.624, 15.274], [7.044, 2.515, 19.526], [3.722, 9.457, 18.633], [1.272, 7.472, 17.586], [0.674, 6.203, 14.059], [7.363, 5.81, 15.104], [6.558, 2.292, 15.868], [10.552, 6.646, 12.407], [6.981, 0.748, 16.591], [5.068, 4.799, 14.51], [7.446, 3.995, 18.54]]}, "run_times": ["melt and quench of 2 cells with the learned potential PET-MAD, 64 runs (167 atoms): 2,477 to 5,431 s each on 4 vCPUs (AMD EPYC, Intel Xeon).", "r²SCAN relaxation, 128 runs (167 atoms): 90 to 1,024 s each on 16 vCPUs (AMD EPYC, Intel Xeon).", "HSE06 single point, 4 runs (167 atoms): 403 to 511 s each on 16 vCPUs (AMD EPYC)."]}